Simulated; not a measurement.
{"formula": "C6H8ClNO2", "space_group": "P2_1/c", "property": "orbital make-up of the electronic states", "method": {"name": "r²SCAN+rVV10, with Löwdin's projections of the states", "program": "our DFT code", "known_error": "In our tests on 61 crystals, our DFT code and VASP agreed within 0.05 eV on a centre and 1 point on a share nine times in ten, but another choice of orbitals often changes a share by 10 to 60% of itself, and typically moves a centre by 0.1 eV, or by 0.3 for an early metal's d and 0.7 for a metal's p."}, "notes": ["Our DFT code projects the states on free atoms' orbitals, made orthogonal by Löwdin's method, and our own script averages over energy, so counts and shares are approximate.", "A shell's centre is the mean energy of the middle 80% of its filled states, over all its element's atoms, and its marks are the means around their 10% and 90% points. Its count includes its share of the bonds, so a formally empty shell has one too.", "Energies are from the valence-band top, and states are counted down to −12 eV. A shell may have gaps between its marks, so its centre is a mean and needn't be a level. Weight in a distant band can pull a mark far out, and the centre too.", "The shares of the highest filled and the lowest empty state are means over any states that are degenerate with them. Those within 0.3 eV can differ, since a flatter band nearby can outweigh that state.", "The rest of the states lies in shells that aren't named, such as most elements' outer s, or in no orbital, as between the atoms.", "The remaining notes are on the crystal's structure and ground state.", "In a crystal of molecules, the gap in r²SCAN+rVV10 was typically 35 to 45% narrower than by G₀W₀ in our tests."], "caution": "Some of these results are doubtful; see the notes after them.", "structure": {"cell": {"a": 4.513, "b": 15.375, "c": 10, "beta": 90.54}, "sites": [["C", "4e", 0.0041, 0.0189, 0.2252], ["C", "4e", 0.0262, 0.1252, 0.4], ["C", "4e", 0.1213, 0.0471, 0.347], ["C", "4e", 0.1218, 0.1597, 0.5355], ["C", "4e", 0.2031, 0.5695, 0.3425], ["C", "4e", 0.2867, 0.6479, 0.2874], ["H", "4e", -0.0263, 0.1322, 0.6111], ["H", "4e", 0.0767, 0.5426, 0.6833], ["H", "4e", 0.2436, 0.7316, 0.1311], ["H", "4e", 0.2096, 0.2209, 0.98], ["H", "4e", 0.2865, 0.0096, 0.4011], ["H", "4e", 0.2982, 0.5501, 0.4375], ["H", "4e", 0.4427, 0.6924, 0.3337], ["H", "4e", 0.4487, 0.1382, 0.6551], ["O", "4e", 0.0828, 0.2507, 0.0457], ["O", "4e", 0.4131, 0.1321, 0.5579], ["N", "4e", 0.1724, 0.6726, 0.1694], ["Cl", "4e", 0.5119, 0.6522, 0.6436]], "relaxed_in": "r²SCAN+rVV10", "starting_structure": "a measured one from the Crystallography Open Database"}, "values": {"filled_shells": {"C 2p": {"electrons_per_atom": 2.7, "centre_eV": -4.92, "lower_mark_eV": -9.9, "upper_mark_eV": -1.2}, "H 1s": {"electrons_per_atom": 0.6, "centre_eV": -5.82, "lower_mark_eV": -10.4, "upper_mark_eV": -2.4}, "O 2p": {"electrons_per_atom": 4.8, "centre_eV": -3.18, "lower_mark_eV": -8.1, "upper_mark_eV": -0.4}, "N 2p": {"electrons_per_atom": 3.5, "centre_eV": -6.42, "lower_mark_eV": -10.6, "upper_mark_eV": -2.0}, "Cl 3p": {"electrons_per_atom": 5.7, "centre_eV": -0.31, "lower_mark_eV": -1.4, "upper_mark_eV": -0.1}}, "shares_within_0.3_eV_of_the_valence_band_top_percent": {"Cl 3p": 72, "O 2p": 16, "C 2p": 8, "H 1s": 2, "N 2p": 1, "the rest": 1}, "shares_within_0.3_eV_of_the_conduction_band_bottom_percent": {"C 2p": 72, "N 2p": 21, "H 1s": 2, "O 2p": 1, "Cl 3p": 1, "the rest": 4}, "shares_of_the_highest_filled_state_percent": {"Cl 3p": 62, "O 2p": 23, "C 2p": 11, "H 1s": 2, "the rest": 2}, "shares_of_the_lowest_empty_state_percent": {"C 2p": 71, "N 2p": 21, "H 1s": 3, "O 2p": 1, "the rest": 4}}, "ground_state": {"method": "r²SCAN+rVV10", "program": "our DFT code", "energy_above_hull_meV_per_atom": 212, "magnetic_order": "none"}, "notes_on_the_results": {"notes": ["What a shell has below the lowest energy that is counted, as in the 2s bands of N, O and F, is left out, so its count can be short. That limit may run through a band here, so the marks and centres of H 1s and N 2p may depend on it.", "The remaining notes are on the crystal's structure and ground state.", "Its volume ends 6% smaller than in the measured structure from which it began. The calculation leaves out thermal and zero-point expansion.", "Another structure of this formula, in space group P-1, made of separate Cl and C₆H₈O₂N groups whose atoms are bonded differently, lies 6 meV per atom below the crystal."]}, "run_times": {"this_property": ["Our DFT code, r²SCAN+rVV10 single point with density of states (72 atoms, 54 k-points, 288-point k-mesh for the density of states): 4.2 min on 16 vCPUs (Intel Xeon)."]}}